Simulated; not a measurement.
{"material": "amorphous SiO₂/largely crystalline HfO₂ with an oxide layer of 50% Ga and 50% V", "family": "dipole layers between amorphous silica and largely crystalline hafnia", "design": {"dopant": "V", "codopant": "Ga", "share": 50}, "added_cations_1e14_per_cm2": {"Ga": 3.63, "V": 3.63}, "method": "Learned potentials made this structure. NEP89 quenched the two films, and PET-MAD relaxed them, and then, with every mass set to 25 u, melted the middle of the stack at 5000 K, held it at 3200 K for 4.5 ps, cooled it to 1400 K in 9 ps and then to 100 K, and relaxed it. r²SCAN at 500 eV (PAW, Γ point, dipole correction) then relaxed it for up to 12 steps, towards 0.12 eV/Å. Atoms tagged 0 stayed where the potentials put them, and those tagged 2 moved as one body. The undoped stacks' and crystalline oxides' values were calculated beforehand in the DFT code, with the same PAW files. A threshold shift is the vacuum step of a blank, which is the same stack with a layer of HfO₂, less this stack's.", "check_against_measurements": "This method missed its check: for six elements, differences between mean shifts were 0.32 V off, where 0.25 was allowed and predicting no change gives 0.44. That supports a large change's direction, and not its size. The other quantities are unchecked. No measured shift was compared for Ga. No measured shift was compared for V.", "limits": "There is no silicon channel, gate metal or fixed charge, and the layer was put at the interface by hand. The potentials have no explicit long-range electrostatics. PET-MAD's energies favour large dipoles more than r²SCAN's do, so it probably exaggerates differences between layers. The slab's free faces can set its gap. The melt's height is fixed by an assumed volume for each oxide, which the added thickness mostly repeats.", "note": "This is one small glass. Its step scatters from glass to glass by 0.6 to 1.2 V, depending on the layer, so only the mean of many is a prediction. A state's shares are as the DFT code divides it among the atoms, and another division would give other shares.", "zero_of_the_shifts": "The blank only adds HfO₂ to HfO₂, which should shift nothing, yet its vacuum step lies 0.26 ± 0.05 V from that of the stack with no layer, for an unknown cause. So the zero of these shifts is unsure by about that much, and those from the blank were mostly more negative than the measured ones. This layer's mean shift is negative from the blank and positive from the stack with no layer, so the calculation doesn't show which way it moves a threshold.", "threshold_shift_of_all_cells_V": {"mean": -0.063, "standard_error": 0.073, "cells": 124, "mean_from_the_stack_with_no_layer": 0.216}, "r2SCAN": {"vacuum_step_hafnia_less_silica_eV": -0.934, "slab_gap_eV": 2.12, "highest_filled_state_shares": {"O": 0.95, "Si": 0.0, "Hf": 0.05, "Ga": 0.0, "V": 0.0}, "lowest_empty_state_shares": {"O": 0.26, "Si": 0.01, "Hf": 0.02, "Ga": 0.01, "V": 0.71}, "threshold_shift_V": -0.907, "largest_force_left_eV_per_angstrom": 0.46, "dopants": {"Ga": {"effective_coordination_number": 3.83, "oxygen_bond_angstrom": 1.856, "share_of_its_oxygens_on_Si": 0.31, "share_of_its_oxygens_on_Hf": 0.44}, "V": {"effective_coordination_number": 3.74, "oxygen_bond_angstrom": 1.723, "share_of_its_oxygens_on_Si": 0.13, "share_of_its_oxygens_on_Hf": 0.67}}, "Si_O_Si_bridges": 45, "oxygens_on_one_Si": 7, "O_O_bonds": 0}, "structure_from_the_learned_potentials": {"cell_angstrom": [10.5, 10.5, 29.0], "elements": "O Si O Si O O Si Si O Si O Si O O O O Si O O O O Si Si O O O Si O O O O O Si O O O O Si O O O O Si O O Si Si Si O O O Si O O Si O O O O O O Si Si O O O O O Si Si Si Si O Hf O O Hf O O O Hf Hf O O O Hf O Hf O Hf O O Hf O O O O Hf O O O O O Hf Hf O O Hf Hf O O Hf Hf O Hf O O Hf O O O O O O O O Hf O Hf O Hf O O O O O O Hf O O O Hf Hf Hf O O Ga V O O O V O Ga O O O V O Ga O V Ga O O O O O", "tags": "001110000111110001010111100110010101011101101011111100110110000000000011112222222112121111212222121111112121222222222121111222211122121211112111111111111111111111111111", "positions_angstrom": [[10.264, 2.8, 5.28], [2.263, 7.018, 6.825], [4.016, 5.38, 13.299], [6.585, 0.67, 12.034], [5.729, 6.064, 15.285], [3.798, 2.827, 8.07], [10.419, 5.594, 7.32], [8.931, 3.667, 5.789], [3.517, 6.931, 5.822], [5.188, 5.322, 10.76], [4.236, 1.152, 9.893], [3.704, 2.696, 9.696], [8.701, 4.334, 11.815], [4.242, 8.967, 9.767], [2.628, 7.058, 8.405], [5.298, 7.05, 7.646], [6.586, 6.3, 8.238], [7.466, 10.208, 12.975], [7.691, 7.498, 8.303], [8.567, 6.598, 10.612], [1.378, 5.684, 6.642], [8.73, 10.371, 13.96], [3.8, 1.182, 13.613], [9.06, 2.549, 9.769], [0.792, 0.123, 10.886], [4.754, 1.205, 6.128], [3.985, 2.627, 6.465], [6.378, 10.395, 10.627], [8.751, 8.91, 14.657], [5.816, 10.239, 8.099], [1.142, 0.468, 5.911], [2.952, 7.716, 13.027], [9.658, 3.0, 8.35], [2.269, 1.007, 12.909], [2.437, 2.69, 5.917], [10.466, 2.407, 11.937], [10.167, 6.987, 8.097], [7.926, 5.793, 11.938], [4.614, 3.817, 10.514], [3.993, 0.202, 14.904], [7.506, 3.908, 5.003], [1.833, 8.27, 10.461], [5.139, 10.329, 9.596], [3.308, 9.922, 7.221], [10.165, 0.223, 13.266], [5.055, 7.336, 6.058], [0.721, 9.421, 9.823], [9.04, 7.409, 9.264], [6.223, 5.575, 9.567], [7.609, 1.956, 11.853], [9.74, 8.764, 9.846], [3.183, 4.164, 14.06], [1.452, 8.335, 6.317], [1.031, 9.946, 8.317], [3.281, 7.672, 9.753], [2.229, 2.893, 10.316], [5.306, 8.948, 5.835], [3.989, 6.467, 10.599], [6.297, 5.498, 11.937], [5.923, 6.235, 5.193], [10.247, 4.506, 8.503], [1.723, 9.815, 6.895], [6.281, 4.722, 5.764], [6.855, 5.044, 7.253], [4.933, 3.802, 5.836], [8.547, 2.899, 7.172], [9.44, 5.187, 6.099], [0.447, 2.175, 7.765], [0.943, 2.064, 6.196], [4.836, 10.209, 6.793], [0.752, 0.924, 12.293], [8.896, 2.81, 11.365], [0.785, 3.974, 17.408], [1.744, 7.653, 17.18], [0.613, 6.343, 23.934], [0.608, 8.785, 23.995], [9.363, 2.397, 23.572], [2.359, 6.392, 21.975], [4.108, 6.342, 23.932], [2.36, 1.144, 21.991], [2.359, 7.638, 23.564], [4.516, 5.443, 16.705], [8.674, 4.727, 18.203], [9.359, 9.117, 22.182], [9.722, 1.691, 17.51], [5.862, 2.397, 23.573], [1.965, 8.02, 19.358], [5.958, 0.738, 19.839], [1.054, 5.664, 11.158], [2.377, 6.044, 19.818], [5.856, 6.396, 21.974], [5.105, 0.548, 17.802], [0.612, 4.979, 22.457], [2.36, 3.862, 22.176], [7.611, 8.785, 23.997], [0.61, 3.541, 23.992], [7.626, 10.282, 20.405], [9.36, 7.64, 23.565], [5.19, 2.593, 19.573], [6.392, 8.726, 16.03], [2.801, 9.42, 17.494], [3.07, 4.669, 15.572], [7.645, 2.097, 19.484], [9.293, 5.918, 19.731], [4.11, 10.231, 22.473], [0.546, 10.365, 20.172], [9.363, 6.392, 21.978], [9.875, 5.25, 16.66], [7.611, 10.233, 22.475], [5.862, 3.867, 22.178], [7.611, 1.099, 23.95], [2.361, 2.394, 23.573], [0.61, 10.231, 22.474], [9.364, 3.863, 22.174], [7.614, 4.979, 22.454], [0.614, 1.098, 23.95], [4.108, 8.783, 23.993], [9.252, 0.821, 19.528], [4.111, 1.097, 23.949], [7.298, 2.74, 16.927], [4.261, 5.778, 20.322], [8.057, 7.437, 19.413], [0.134, 2.544, 19.755], [5.861, 9.121, 22.186], [7.614, 3.542, 23.988], [5.861, 1.148, 21.991], [5.859, 7.639, 23.564], [3.002, 6.24, 17.836], [7.668, 8.409, 17.645], [8.586, 6.982, 16.141], [4.11, 4.978, 22.456], [2.359, 9.117, 22.182], [7.416, 5.082, 20.328], [9.361, 1.144, 21.992], [5.849, 8.431, 18.668], [7.608, 6.344, 23.928], [3.644, 7.674, 15.699], [2.364, 10.018, 19.437], [0.583, 5.307, 20.395], [4.134, 10.308, 20.326], [4.11, 3.54, 23.989], [6.739, 3.738, 18.637], [4.588, 9.579, 16.42], [6.034, 6.779, 19.862], [8.404, 1.014, 15.039], [0.658, 6.464, 15.587], [1.487, 7.076, 12.13], [8.746, 2.237, 16.263], [4.94, 3.576, 17.266], [6.005, 5.69, 18.2], [0.08, 6.658, 18.126], [10.248, 7.872, 14.887], [2.41, 1.499, 18.355], [1.442, 3.96, 11.558], [1.776, 3.963, 13.322], [5.532, 7.9, 13.543], [9.368, 3.651, 15.513], [1.331, 2.987, 18.683], [8.686, 9.952, 18.078], [7.09, 7.256, 14.736], [8.174, 6.524, 13.354], [4.195, 7.056, 14.014], [4.131, 2.171, 18.071], [0.284, 7.865, 13.279], [3.96, 2.733, 14.028], [2.531, 3.958, 19.338], [5.096, 0.936, 12.627], [0.644, 8.929, 15.805]]}, "structure_after_r2SCAN": {"cell_angstrom": [10.5, 10.5, 29.0], "elements": "O Si O Si O O Si Si O Si O Si O O O O Si O O O O Si Si O O O Si O O O O O Si O O O O Si O O O O Si O O Si Si Si O O O Si O O Si O O O O O O Si Si O O O O O Si Si Si Si O Hf O O Hf O O O Hf Hf O O O Hf O Hf O Hf O O Hf O O O O Hf O O O O O Hf Hf O O Hf Hf O O Hf Hf O Hf O O Hf O O O O O O O O Hf O Hf O Hf O O O O O O Hf O O O Hf Hf Hf O O Ga V O O O V O Ga O O O V O Ga O V Ga O O O O O", "tags": "001110000111110001010111100110010101011101101011111100110110000000000011112222222112121111212222121111112121222222222121111222211122121211112111111111111111111111111111", "positions_angstrom": [[10.264, 2.8, 5.28], [2.263, 7.018, 6.825], [4.319, 5.104, 12.562], [6.76, 0.532, 11.969], [5.959, 5.828, 14.971], [3.798, 2.827, 8.07], [10.419, 5.594, 7.32], [8.931, 3.667, 5.789], [3.517, 6.931, 5.822], [5.181, 5.261, 10.918], [4.286, 1.12, 9.899], [3.774, 2.665, 9.68], [8.895, 4.254, 11.789], [4.263, 8.963, 9.771], [2.628, 7.058, 8.405], [5.298, 7.05, 7.646], [6.586, 6.3, 8.238], [7.7, 9.985, 12.773], [7.691, 7.498, 8.303], [8.69, 6.502, 10.513], [1.378, 5.684, 6.642], [8.888, 10.261, 13.835], [3.965, 1.089, 13.519], [9.102, 2.488, 9.757], [0.871, 0.09, 10.85], [4.754, 1.205, 6.128], [3.985, 2.627, 6.465], [6.475, 10.332, 10.547], [8.982, 8.884, 14.665], [5.816, 10.239, 8.099], [1.142, 0.468, 5.911], [2.991, 7.316, 12.967], [9.658, 3.0, 8.35], [2.437, 0.919, 12.825], [2.437, 2.69, 5.917], [10.581, 2.336, 11.888], [10.167, 6.987, 8.097], [8.111, 5.708, 11.832], [4.719, 3.738, 10.454], [4.151, 0.105, 14.795], [7.506, 3.908, 5.003], [1.858, 8.24, 10.436], [5.173, 10.304, 9.593], [3.308, 9.922, 7.221], [10.351, 0.184, 13.258], [5.055, 7.336, 6.058], [0.744, 9.387, 9.808], [9.052, 7.416, 9.23], [6.136, 5.652, 9.592], [7.752, 1.846, 11.864], [9.75, 8.762, 9.843], [3.45, 4.1, 13.548], [1.452, 8.335, 6.317], [1.031, 9.946, 8.317], [3.333, 7.65, 9.731], [2.273, 2.814, 10.246], [5.306, 8.948, 5.835], [3.985, 6.456, 10.569], [6.538, 5.379, 11.86], [5.923, 6.235, 5.193], [10.247, 4.506, 8.503], [1.723, 9.815, 6.895], [6.281, 4.722, 5.764], [6.855, 5.044, 7.253], [4.933, 3.802, 5.836], [8.547, 2.899, 7.172], [9.44, 5.187, 6.099], [0.447, 2.175, 7.765], [0.943, 2.064, 6.196], [4.836, 10.209, 6.793], [0.905, 0.878, 12.248], [9.005, 2.724, 11.355], [1.136, 3.702, 16.992], [2.065, 7.483, 16.898], [0.882, 6.147, 23.611], [0.877, 8.589, 23.673], [9.632, 2.201, 23.25], [2.628, 6.196, 21.653], [4.378, 6.146, 23.61], [2.629, 0.948, 21.669], [2.628, 7.442, 23.242], [4.75, 5.176, 16.42], [9.036, 4.509, 17.945], [9.628, 8.921, 21.86], [9.797, 1.553, 17.15], [6.131, 2.201, 23.25], [2.288, 7.796, 19.066], [6.227, 0.593, 19.56], [0.968, 5.593, 11.01], [2.635, 5.816, 19.499], [6.126, 6.2, 21.652], [5.444, 0.31, 17.524], [0.881, 4.783, 22.135], [2.629, 3.666, 21.853], [7.88, 8.589, 23.675], [0.88, 3.345, 23.669], [7.868, 10.064, 20.065], [9.629, 7.444, 23.243], [5.476, 2.452, 19.114], [6.625, 8.514, 15.701], [3.081, 9.256, 17.264], [3.454, 5.097, 14.811], [7.955, 1.914, 19.283], [9.605, 5.772, 19.417], [4.379, 10.035, 22.151], [0.795, 10.135, 19.862], [9.632, 6.196, 21.656], [10.215, 5.035, 16.376], [7.88, 10.037, 22.153], [6.131, 3.671, 21.856], [7.88, 0.903, 23.628], [2.63, 2.198, 23.251], [0.879, 10.035, 22.152], [9.633, 3.667, 21.851], [7.883, 4.783, 22.132], [0.883, 0.902, 23.627], [4.377, 8.587, 23.671], [9.53, 0.59, 19.215], [4.38, 0.901, 23.626], [7.378, 2.697, 16.67], [4.521, 5.546, 20.0], [8.281, 7.223, 19.039], [0.405, 2.302, 19.37], [6.13, 8.925, 21.863], [7.883, 3.346, 23.666], [6.13, 0.952, 21.669], [6.128, 7.443, 23.242], [3.194, 5.923, 17.498], [7.954, 8.227, 17.3], [8.874, 6.796, 15.93], [4.379, 4.782, 22.134], [2.628, 8.921, 21.86], [7.703, 4.915, 20.019], [9.63, 0.948, 21.67], [6.054, 8.135, 18.26], [7.878, 6.148, 23.606], [3.876, 7.542, 15.531], [2.641, 9.805, 19.188], [0.852, 5.07, 20.086], [4.433, 10.114, 20.016], [4.379, 3.344, 23.667], [7.126, 3.559, 18.47], [4.84, 9.353, 16.175], [6.277, 6.562, 19.515], [8.363, 0.958, 14.78], [0.903, 6.325, 15.3], [1.5, 6.966, 11.969], [8.819, 2.17, 15.96], [4.787, 3.277, 16.627], [6.202, 5.358, 17.894], [0.395, 6.438, 17.867], [10.432, 7.762, 14.743], [2.692, 1.26, 18.083], [1.394, 3.9, 11.373], [1.951, 3.897, 13.08], [5.584, 7.687, 13.344], [9.517, 3.545, 15.2], [1.635, 2.752, 18.343], [9.01, 9.731, 17.785], [7.237, 7.096, 14.508], [8.416, 6.518, 13.205], [4.316, 6.758, 13.847], [4.413, 1.884, 17.662], [0.407, 7.88, 13.121], [4.101, 2.66, 13.887], [2.775, 3.726, 19.058], [5.293, 0.815, 12.598], [0.881, 8.769, 15.678]]}, "run_times": ["melt and quench of 2 cells with the learned potential PET-MAD, 64 runs (168 atoms): 2,579 to 6,578 s each on 4 vCPUs (AMD EPYC, Intel Xeon).", "r²SCAN relaxation, 128 runs (168 atoms): 126 to 1,663 s each on 16 vCPUs (AMD EPYC, Intel Xeon).", "HSE06 single point, 4 runs (168 atoms): 616 to 1,709 s each on 16 vCPUs (AMD EPYC, Intel Xeon)."]}